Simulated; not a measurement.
{"material": "amorphous Zn₀.₈Ta₀.₂O₁.₃ on InSb", "family": "amorphous insulators on silicon, germanium and other cubic channels", "design": {"channel": "InSb", "host": "Zn", "guest": "Ta", "share": 0.2, "nitrogen": 0}, "what": "one cell of amorphous Zn₀.₈Ta₀.₂O₁.₃", "formula": "Ta10Zn40O65", "method": "Quenched from the melt with the learned potential PET-MAD, which also gave the vibrations, and relaxed with its cell in r²SCAN (our DFT code). The gap with vibrations is from one snapshot, so its difference from the gap at rest is noisy. A gap is at Γ. It passes over one filled level for every 20 anions, and up to as many empty ones that are spread over fewer than ten atoms. The optical permittivity is from r²SCAN in VASP.", "check_against_measurements": {"summary": "This method failed its check, against internal photoemission from one group on 12 channels and photoemission from seven groups on silicon. Between channels, a change in the insulator's conduction edge over the channel's valence edge was 0.68 eV off (root mean square), where 0.5 was allowed and predicting no change gives 0.70. A change of insulator was 0.69 eV off for electrons, against 0.64, and 0.87 for holes, against 0.92. Without silica, both were about twice as far off as predicting no change. Against internal photoemission, the conduction edges of insulators other than silica lay 0.5 eV too low on silicon, on average, and 0.5 eV too high on germanium. Barriers for holes were 0.7 eV too high on average, and Al₂O₃'s and HfO₂'s on silicon 0.9 to 2.3 eV too high. Nine of the alloy channels weren't compared, SiGe among them. The channel's gap, which the barrier for electrons subtracts, is unchecked, as are the density, the permittivity and the bonds.", "properties": {}}, "caveats": ["By our own rule, a cell is partly crystallised if its cations' strongest Bragg peak is over half a perfect crystal's. Glassy ones have 0.15 to 0.4 of it, and some lie between.", "The hybrid's gaps of these glasses can miss those of real films by about 2 eV either way. Silica's is 9.9 eV against a measured 8.9 (Afanas'ev and Stesmans, 2000)."], "quench_ps": 15.0, "partly_crystallised": false, "density_g_cm3": 6.322, "optical_permittivity_zz": 4.002, "gap_ev": {"r2scan": 2.501, "hse06": 3.724, "dielectric_dependent_pbe0": 4.457, "dielectric_dependent_pbe0_with_vibrations": 4.365}, "cations": {"Ta": {"anions_around": 5.5, "median_bond_angstrom": 1.958}, "Zn": {"anions_around": 4.1, "median_bond_angstrom": 1.983}}, "largest_force_left_ev_angstrom": 0.062, "structure_from_learned_potential": {"lattice_angstrom": [[11.316, 0.0, 0.0], [0.0, 11.316, 0.0], [0.0, 0.0, 11.316]], "sites_fractional": [["Zn", 0.5878, 0.5935, 0.36], ["Zn", 0.3572, 0.5835, 0.2801], ["Ta", 0.6209, 0.9953, 0.0287], ["Ta", 0.4821, 0.8446, 0.4416], ["Zn", 0.2572, 0.8916, 0.9615], ["O", 0.5748, 0.2746, 0.5676], ["O", 0.3483, 0.287, 0.9957], ["O", 0.1977, 0.5937, 0.3215], ["Zn", 0.5186, 0.2566, 0.0167], ["Zn", 0.8647, 0.7749, 0.556], ["O", 0.5643, 0.6933, 0.499], ["O", 0.3023, 0.3849, 0.6104], ["Zn", 0.1947, 0.9164, 0.4875], ["O", 0.9542, 0.727, 0.7123], ["O", 0.5031, 0.9424, 0.1225], ["O", 0.2459, 0.0606, 0.0029], ["O", 0.7052, 0.7866, 0.6805], ["O", 0.8565, 0.7055, 0.9655], ["O", 0.5931, 0.3971, 0.9723], ["Ta", 0.7601, 0.9258, 0.7548], ["O", 0.7781, 0.6039, 0.5524], ["Zn", 0.2097, 0.1799, 0.4002], ["Ta", 0.9043, 0.5299, 0.4749], ["Zn", 0.4532, 0.7792, 0.1407], ["Zn", 0.7329, 0.7851, 0.2697], ["Zn", 0.12, 0.4385, 0.2845], ["Zn", 0.4954, 0.7896, 0.8695], ["O", 0.62, 0.8879, 0.3574], ["O", 0.1387, 0.0786, 0.5253], ["Ta", 0.2518, 0.4404, 0.019], ["O", 0.9803, 0.0178, 0.0934], ["Zn", 0.4781, 0.1138, 0.3393], ["Zn", 0.6727, 0.2174, 0.2163], ["O", 0.8504, 0.482, 0.0724], ["O", 0.9942, 0.7431, 0.1584], ["O", 0.5131, 0.4917, 0.6254], ["O", 0.9234, 0.0731, 0.3566], ["Zn", 0.1622, 0.7035, 0.168], ["O", 0.6417, 0.8925, 0.8895], ["Zn", 0.9742, 0.6011, 0.0401], ["O", 0.3375, 0.1379, 0.7284], ["Zn", 0.8902, 0.1676, 0.0965], ["O", 0.3938, 0.4993, 0.1325], ["Zn", 0.189, 0.6616, 0.4817], ["Zn", 0.9632, 0.0587, 0.5285], ["O", 0.9561, 0.5066, 0.3044], ["O", 0.3606, 0.8789, 0.8192], ["O", 0.1442, 0.5664, 0.0589], ["O", 0.7213, 0.1184, 0.0862], ["Zn", 0.9128, 0.8607, 0.0508], ["Zn", 0.4971, 0.5323, 0.988], ["O", 0.2838, 0.8152, 0.1188], ["O", 0.8644, 0.2829, 0.2219], ["O", 0.465, 0.7133, 0.296], ["O", 0.8301, 0.3274, 0.7931], ["O", 0.8436, 0.84, 0.3948], ["Zn", 0.8495, 0.6341, 0.8122], ["Zn", 0.7034, 0.7211, 0.0189], ["O", 0.8578, 0.1973, 0.5427], ["O", 0.5033, 0.9246, 0.5828], ["O", 0.6529, 0.1341, 0.3631], ["O", 0.3899, 0.9683, 0.361], ["O", 0.5245, 0.1024, 0.9408], ["O", 0.8957, 0.9405, 0.6387], ["O", 0.0761, 0.0409, 0.7992], ["Zn", 0.2836, 0.1941, 0.1338], ["Zn", 0.7108, 0.2575, 0.4705], ["O", 0.1508, 0.8624, 0.6503], ["Zn", 0.0459, 0.0166, 0.2525], ["Zn", 0.3436, 0.5135, 0.7278], ["Zn", 0.0687, 0.5943, 0.7162], ["O", 0.4678, 0.4625, 0.3846], ["O", 0.802, 0.4, 0.4192], ["O", 0.3737, 0.2333, 0.4276], ["Zn", 0.4742, 0.3774, 0.2247], ["O", 0.2007, 0.3547, 0.162], ["O", 0.9781, 0.5119, 0.84], ["Ta", 0.0003, 0.3404, 0.8384], ["Zn", 0.3491, 0.1447, 0.8938], ["Zn", 0.7631, 0.9987, 0.3733], ["Zn", 0.3072, 0.7728, 0.6834], ["O", 0.1114, 0.8163, 0.9014], ["O", 0.5384, 0.6974, 0.0107], ["O", 0.6485, 0.3876, 0.2219], ["Zn", 0.4225, 0.0025, 0.7004], ["O", 0.0057, 0.6737, 0.4665], ["O", 0.7371, 0.8677, 0.113], ["O", 0.6968, 0.0718, 0.7275], ["O", 0.3516, 0.5189, 0.8955], ["O", 0.0969, 0.3146, 0.41], ["O", 0.6977, 0.565, 0.7848], ["O", 0.477, 0.6919, 0.7319], ["Zn", 0.1353, 0.3586, 0.5718], ["Ta", 0.0373, 0.8785, 0.7711], ["Ta", 0.8063, 0.4511, 0.2243], ["Zn", 0.1753, 0.1255, 0.6883], ["O", 0.1289, 0.8805, 0.3327], ["O", 0.978, 0.2294, 0.9609], ["O", 0.2021, 0.1005, 0.2497], ["O", 0.881, 0.9227, 0.8687], ["O", 0.0024, 0.472, 0.591], ["O", 0.7308, 0.609, 0.2714], ["O", 0.069, 0.2699, 0.7058], ["Zn", 0.2726, 0.9411, 0.2367], ["Ta", 0.4436, 0.3568, 0.5197], ["O", 0.2223, 0.6178, 0.6549], ["O", 0.1537, 0.3782, 0.901], ["Ta", 0.6074, 0.6285, 0.6518], ["Zn", 0.9367, 0.2484, 0.3809], ["Zn", 0.7886, 0.2043, 0.6928], ["Zn", 0.7104, 0.4134, 0.8649], ["Zn", 0.0809, 0.0836, 0.9666], ["Zn", 0.9885, 0.7771, 0.3247], ["O", 0.4719, 0.211, 0.1899], ["O", 0.3177, 0.7836, 0.4995]]}, "structure_after_r2scan": {"lattice_angstrom": [[11.12, -0.047, -0.004], [-0.047, 11.47, 0.059], [-0.004, 0.059, 11.253]], "sites_fractional": [["Zn", 0.5886, 0.5907, 0.3674], ["Zn", 0.3587, 0.5834, 0.277], ["Ta", 0.6221, 0.9939, 0.0302], ["Ta", 0.4832, 0.8421, 0.4439], ["Zn", 0.2595, 0.8935, 0.961], ["O", 0.5898, 0.2789, 0.5817], ["O", 0.3442, 0.2859, 0.9899], ["O", 0.1978, 0.5921, 0.3206], ["Zn", 0.5181, 0.2575, 0.0087], ["Zn", 0.8696, 0.7763, 0.5549], ["O", 0.5653, 0.6928, 0.5029], ["O", 0.3039, 0.3846, 0.6114], ["Zn", 0.195, 0.9196, 0.487], ["O", 0.9589, 0.7294, 0.7092], ["O", 0.5, 0.9448, 0.1242], ["O", 0.2467, 0.0591, 0.0029], ["O", 0.7071, 0.785, 0.6844], ["O", 0.8581, 0.7069, 0.963], ["O", 0.5947, 0.3971, 0.9763], ["Ta", 0.7567, 0.9288, 0.751], ["O", 0.777, 0.5995, 0.557], ["Zn", 0.2127, 0.1808, 0.4002], ["Ta", 0.9029, 0.5307, 0.4722], ["Zn", 0.4568, 0.7807, 0.1429], ["Zn", 0.7338, 0.7804, 0.2708], ["Zn", 0.1201, 0.4383, 0.2803], ["Zn", 0.493, 0.7866, 0.8712], ["O", 0.6213, 0.8863, 0.3542], ["O", 0.1388, 0.0801, 0.525], ["Ta", 0.248, 0.4374, 0.0146], ["O", 0.9808, 0.0186, 0.0945], ["Zn", 0.4734, 0.1108, 0.3411], ["Zn", 0.6608, 0.2134, 0.2114], ["O", 0.8373, 0.48, 0.0598], ["O", 0.9949, 0.7419, 0.156], ["O", 0.5145, 0.4905, 0.6304], ["O", 0.9202, 0.0774, 0.36], ["Zn", 0.164, 0.7, 0.1629], ["O", 0.6406, 0.8923, 0.8912], ["Zn", 0.9715, 0.6014, 0.0376], ["O", 0.3498, 0.1396, 0.724], ["Zn", 0.8926, 0.1684, 0.0974], ["O", 0.3924, 0.4957, 0.1339], ["Zn", 0.1909, 0.6597, 0.4806], ["Zn", 0.959, 0.0713, 0.5371], ["O", 0.9558, 0.5084, 0.2986], ["O", 0.364, 0.8825, 0.8176], ["O", 0.1407, 0.5629, 0.0588], ["O", 0.723, 0.1158, 0.0897], ["Zn", 0.9171, 0.8612, 0.0486], ["Zn", 0.5004, 0.5314, 0.9904], ["O", 0.2846, 0.8149, 0.1182], ["O", 0.8733, 0.2889, 0.217], ["O", 0.4684, 0.7103, 0.2971], ["O", 0.8188, 0.3246, 0.7967], ["O", 0.8458, 0.8387, 0.3943], ["Zn", 0.8485, 0.6411, 0.807], ["Zn", 0.7031, 0.727, 0.0147], ["O", 0.851, 0.2032, 0.5503], ["O", 0.5077, 0.9222, 0.5831], ["O", 0.6503, 0.1324, 0.3626], ["O", 0.3885, 0.9651, 0.3638], ["O", 0.5269, 0.1027, 0.9407], ["O", 0.895, 0.9419, 0.6372], ["O", 0.0823, 0.0402, 0.7961], ["Zn", 0.281, 0.1931, 0.1307], ["Zn", 0.7117, 0.2577, 0.4589], ["O", 0.1551, 0.8645, 0.65], ["Zn", 0.044, 0.019, 0.2567], ["Zn", 0.3442, 0.5141, 0.728], ["Zn", 0.0675, 0.5907, 0.7162], ["O", 0.4707, 0.4559, 0.3907], ["O", 0.8029, 0.4004, 0.4153], ["O", 0.3811, 0.2297, 0.438], ["Zn", 0.4707, 0.3757, 0.2274], ["O", 0.1964, 0.3508, 0.1581], ["O", 0.9685, 0.5077, 0.8338], ["Ta", 0.992, 0.3362, 0.8297], ["Zn", 0.3487, 0.1424, 0.8912], ["Zn", 0.7624, 0.9963, 0.3721], ["Zn", 0.3091, 0.7736, 0.6827], ["O", 0.1091, 0.8191, 0.9044], ["O", 0.5366, 0.6961, 0.0125], ["O", 0.6486, 0.3817, 0.2268], ["Zn", 0.4422, 0.0064, 0.7073], ["O", 0.006, 0.6715, 0.4634], ["O", 0.7378, 0.8672, 0.1138], ["O", 0.6823, 0.0681, 0.7237], ["O", 0.3521, 0.5187, 0.8967], ["O", 0.0998, 0.314, 0.4072], ["O", 0.6938, 0.568, 0.797], ["O", 0.4736, 0.691, 0.7328], ["Zn", 0.135, 0.3576, 0.5692], ["Ta", 0.039, 0.8811, 0.7705], ["Ta", 0.8059, 0.4486, 0.2199], ["Zn", 0.1837, 0.1273, 0.6854], ["O", 0.1284, 0.8835, 0.3327], ["O", 0.9779, 0.2272, 0.9559], ["O", 0.2053, 0.0996, 0.2512], ["O", 0.8803, 0.9253, 0.8664], ["O", 0.0033, 0.4709, 0.5871], ["O", 0.7318, 0.6046, 0.273], ["O", 0.0693, 0.266, 0.7024], ["Zn", 0.2728, 0.9405, 0.2342], ["Ta", 0.4496, 0.3535, 0.5284], ["O", 0.2229, 0.6177, 0.6548], ["O", 0.147, 0.3834, 0.8952], ["Ta", 0.6088, 0.6267, 0.658], ["Zn", 0.9369, 0.249, 0.3812], ["Zn", 0.7414, 0.2221, 0.6874], ["Zn", 0.7387, 0.4314, 0.9008], ["Zn", 0.0796, 0.0836, 0.9637], ["Zn", 0.9913, 0.7758, 0.3221], ["O", 0.4685, 0.2116, 0.191], ["O", 0.3181, 0.7814, 0.4978]]}, "run_times": ["r²SCAN and HSE06 on the channel's crystal in our DFT code (8 atoms): 59 s on 16 vCPUs (AMD EPYC).", "melt, quench and vibrations of the glass with PET-MAD, 6 runs (115 atoms): 2,824 to 3,117 s each on 4 vCPUs (AMD EPYC).", "r²SCAN relaxation of the glass in our DFT code, 6 runs (115 atoms): 147 to 1,244 s each on 16 vCPUs (AMD EPYC, Intel Xeon).", "levels of the glass in our DFT code, once with HSE06 and twice with dielectric-dependent PBE0, 6 runs (115 atoms): 307 to 850 s each on 16 vCPUs (AMD EPYC, Intel Xeon).", "melt and quench of the insulator on the channel with PET-MAD, 10 runs (307 atoms): 701 to 1,965 s each on 16 vCPUs (AMD EPYC, Intel Xeon).", "r²SCAN relaxation of the stack in our DFT code, 10 runs (307 atoms): 619 to 1,756 s each on 16 vCPUs (AMD EPYC, Intel Xeon)."]}